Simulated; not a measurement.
{"material": "amorphous SiO₂/largely crystalline HfO₂ with an oxide layer of 50% Gd and 50% La, at 10.9×10¹⁴ cations/cm²", "family": "thinner and thicker dipole layers between amorphous silica and largely crystalline hafnia", "design": {"dopant": "Gd", "codopant": "La", "share": 50, "cations": 12}, "added_cations_1e14_per_cm2": {"Gd": 5.44, "La": 5.44}, "method": "Learned potentials made this structure. NEP89 quenched the two films, and PET-MAD relaxed them, and then, with every mass set to 25 u, melted the middle of the stack at 5000 K, held it at 3200 K for 4.5 ps, cooled it to 1400 K in 9 ps and then to 100 K, and relaxed it. r²SCAN in VASP at 420 eV (PAW, Γ point, dipole correction) then relaxed it for up to 12 steps, towards 0.12 eV/Å. Atoms tagged 0 stayed where the potentials put them, and those tagged 2 moved as one body. A threshold shift is the vacuum step of a blank, which is the same stack with a layer of HfO₂, less this stack's. The learned potential is poor for open 4f shells, so it melted Y in place of Gd, and only the DFT relaxation tells the two apart. There Gd is trivalent, with its 4f electrons held in the core, so their levels are left out of the gap. Our DFT code has no PAW file of Eu, Gd or Yb with 4f in the core, so VASP calculated these cells. The undoped ones are our DFT code's. The blank's layer has as many cations as this one. What HSE06 adds to the blank is taken from a blank with eight. No cell was tested for whether bonds still join the silica to the hafnia.", "check_against_measurements": "At this dose the method failed its check. With La, Al and Y, mean shifts from the blank were 0.37 V off, where predicting no shift gives 0.29, though the three came out in the measured order. From the stack with no layer, which wasn't the check's zero, they were 0.20 V off. The measured values were interpolated or scaled from other doses, and the other elements and quantities are unchecked at this one. Measured with Gd alone, in other stacks: about −0.35 V from a cap of unknown dose, though +0.11 V without the gate's silicon overlayer (Caraveo-Frescas et al., Applied Physics Letters, 2012). Measured with La alone, in other stacks: −55 mV for each 10¹⁴/cm² (Suarez-Segovia et al., IEEE Electron Device Letters), and −0.35 V from a cap of unknown dose (Sato et al., VLSI Symposium 2008).", "limits": "There is no silicon channel, gate metal or fixed charge, and the layer was put at the interface by hand. The potentials have no explicit long-range electrostatics. PET-MAD's energies favour large dipoles more than r²SCAN's do, so it probably exaggerates differences between layers. The slab's free faces can set its gap. The melt's height is fixed by an assumed volume for each oxide, which the added thickness mostly repeats.", "note": "This is one small glass. Its step scatters from glass to glass by 0.6 to 1.2 V, depending on the layer, so only the mean of many is a prediction. A state's shares are of its weight inside VASP's PAW spheres, and another division would give other shares.", "zero_of_the_shifts": "The blank only adds HfO₂ to HfO₂, which should shift nothing, yet its vacuum step lies 0.41 ± 0.05 V from that of the stack with no layer, for an unknown cause. So the zero of these shifts is unsure by about that much, and those from the blank were mostly more negative than the measured ones.", "threshold_shift_of_all_cells_V": {"mean": -0.717, "standard_error": 0.077, "cells": 127, "mean_from_the_stack_with_no_layer": -0.307}, "r2SCAN": {"vacuum_step_hafnia_less_silica_eV": -0.52, "slab_gap_eV": 4.029, "highest_filled_state_shares": {"Si": 0.0, "O": 0.95, "Hf": 0.05, "Gd": 0.0, "La": 0.0}, "lowest_empty_state_shares": {"Si": 0.0, "O": 0.2, "Hf": 0.64, "Gd": 0.03, "La": 0.12}, "threshold_shift_V": -1.73, "largest_force_left_eV_per_angstrom": 0.143, "dopants": {"Gd": {"effective_coordination_number": 5.74, "oxygen_bond_angstrom": 2.306, "share_of_its_oxygens_on_Si": 0.29, "share_of_its_oxygens_on_Hf": 0.57}, "La": {"effective_coordination_number": 5.06, "oxygen_bond_angstrom": 2.374, "share_of_its_oxygens_on_Si": 0.3, "share_of_its_oxygens_on_Hf": 0.52}}, "Si_O_Si_bridges": 43, "oxygens_on_one_Si": 10, "O_O_bonds": 0}, "structure_from_the_learned_potentials": {"cell_angstrom": [10.5, 10.5, 31.0], "elements": "Si O O O O Si Si O O O Si O Si O O Si Si O Si Si O O O O O O O Si O O Si O O O O O O O Si O Si Si O O Si O Si O O O O Si O O O O Si O O O Si O O Si O O Si O O Si Si Si O Hf Hf O O O O O O O O Hf O Hf O O O O O Hf O Hf O Hf O O O O O Hf Hf O O Hf Hf O O O O O Hf Hf O O O O Hf Hf O O O O Hf Hf O O O O Hf Hf O O Hf Hf O Hf Hf O O O Hf O O O Gd O Gd Gd Gd O La O O O La La O O O O O La O O O La O O O La Gd Gd", "tags": "000001011011011100101010101100101100001101100101011011011110000110100100221222121111112221212121122121112212111222111122122112111222222112212211111111111111111111111111111111", "positions_angstrom": [[2.89, 8.423, 6.019], [7.888, 6.806, 6.367], [8.286, 2.009, 7.346], [9.665, 8.575, 5.871], [4.387, 8.602, 5.444], [7.463, 0.968, 11.045], [6.776, 9.222, 8.9], [4.028, 3.069, 10.243], [9.615, 0.289, 13.751], [8.072, 8.752, 8.037], [7.987, 0.182, 13.938], [10.416, 5.946, 10.84], [1.938, 3.24, 7.086], [7.168, 10.48, 9.808], [6.726, 7.098, 12.596], [9.165, 5.216, 10.082], [1.843, 8.073, 8.56], [3.144, 2.26, 6.606], [10.001, 5.131, 14.318], [1.388, 6.0, 6.561], [6.36, 2.148, 10.78], [4.971, 0.527, 5.854], [8.908, 6.186, 13.645], [1.742, 9.541, 5.662], [9.567, 3.639, 10.078], [8.966, 5.626, 8.555], [7.804, 5.68, 10.786], [7.271, 6.034, 13.784], [0.643, 9.047, 8.019], [0.4, 2.81, 6.782], [10.191, 2.148, 10.234], [2.182, 4.626, 6.323], [3.672, 9.02, 12.234], [6.524, 4.636, 13.702], [7.006, 9.18, 5.609], [5.868, 2.868, 6.298], [1.496, 6.551, 8.092], [10.315, 5.756, 6.263], [2.26, 8.546, 11.708], [6.484, 7.977, 9.981], [8.16, 8.385, 6.442], [0.589, 10.018, 13.783], [0.406, 8.781, 14.831], [10.125, 0.452, 6.391], [8.85, 5.644, 6.932], [1.245, 2.281, 10.792], [0.329, 9.528, 6.481], [2.092, 8.382, 10.096], [4.987, 1.571, 8.358], [7.569, 9.278, 14.59], [0.794, 5.108, 13.304], [9.874, 1.693, 7.363], [1.032, 9.454, 12.32], [9.037, 1.39, 11.092], [2.157, 7.042, 5.584], [10.356, 5.959, 15.705], [6.484, 6.65, 10.971], [2.231, 4.638, 11.167], [7.032, 6.733, 15.254], [5.635, 9.435, 7.774], [4.702, 1.822, 6.765], [6.578, 3.609, 8.66], [3.113, 8.473, 7.636], [1.15, 5.693, 11.838], [1.562, 0.707, 14.264], [1.97, 3.516, 8.671], [2.392, 3.325, 10.204], [10.328, 1.296, 8.848], [8.047, 4.34, 6.468], [5.479, 2.649, 9.504], [7.188, 3.207, 7.19], [5.518, 9.542, 6.16], [3.667, 2.159, 23.729], [0.166, 0.689, 25.122], [0.187, 4.842, 21.344], [7.162, 2.158, 23.733], [5.412, 4.646, 25.498], [5.418, 7.087, 25.549], [5.68, 8.218, 18.049], [5.418, 9.896, 25.495], [10.413, 5.952, 19.383], [7.226, 8.586, 20.071], [9.098, 9.954, 17.173], [3.642, 10.098, 21.358], [3.781, 8.707, 19.861], [1.938, 2.152, 20.359], [0.164, 4.687, 23.541], [0.161, 7.41, 23.736], [0.172, 9.938, 23.537], [8.953, 9.174, 21.902], [1.919, 9.893, 25.493], [5.403, 7.434, 20.235], [3.664, 4.687, 23.543], [3.735, 4.85, 21.363], [0.165, 2.161, 23.735], [7.101, 4.788, 21.416], [10.46, 8.644, 19.735], [3.665, 7.408, 23.739], [8.913, 4.646, 25.497], [5.448, 6.073, 21.737], [7.169, 7.406, 23.73], [0.403, 10.093, 18.077], [8.905, 7.199, 19.839], [1.914, 5.908, 21.275], [1.919, 1.834, 25.545], [3.668, 0.688, 25.12], [2.495, 1.948, 15.528], [8.911, 7.091, 25.556], [5.415, 8.762, 21.89], [7.054, 3.567, 19.841], [0.546, 3.51, 19.7], [3.671, 9.933, 23.538], [7.165, 5.94, 25.126], [8.913, 3.276, 24.024], [5.39, 3.564, 21.887], [8.933, 6.065, 21.508], [0.966, 1.048, 16.928], [5.384, 0.701, 21.229], [7.164, 0.691, 25.124], [8.914, 8.526, 24.021], [3.846, 1.445, 16.867], [1.912, 4.643, 25.497], [8.919, 9.899, 25.489], [5.851, 3.688, 17.254], [7.325, 9.539, 18.198], [1.914, 8.524, 24.021], [1.884, 8.853, 17.734], [1.912, 8.698, 21.819], [4.069, 6.059, 19.62], [5.413, 1.839, 25.551], [5.414, 3.278, 24.024], [5.418, 8.524, 24.022], [1.909, 7.085, 25.551], [7.165, 9.936, 23.54], [0.16, 5.939, 25.127], [7.033, 10.048, 21.464], [1.851, 3.46, 21.94], [1.916, 3.276, 24.022], [3.662, 5.938, 25.129], [8.974, 3.495, 21.796], [8.913, 1.839, 25.551], [7.166, 4.684, 23.542], [0.349, 9.849, 21.436], [3.256, 0.735, 19.583], [3.438, 3.436, 19.902], [4.081, 6.495, 14.328], [0.53, 4.642, 17.555], [1.979, 7.009, 12.23], [5.714, 2.193, 15.82], [2.051, 7.185, 19.429], [8.977, 7.905, 15.67], [2.146, 6.09, 17.527], [4.352, 4.725, 12.951], [1.932, 0.738, 21.802], [9.364, 3.704, 14.4], [5.153, 5.798, 11.014], [5.155, 8.561, 13.923], [6.28, 5.868, 17.405], [7.621, 1.408, 14.917], [8.348, 7.533, 17.787], [7.186, 0.294, 12.498], [1.288, 3.43, 15.868], [6.098, 0.415, 17.507], [5.288, 2.233, 19.307], [4.026, 2.765, 14.476], [7.686, 0.458, 19.73], [7.042, 6.125, 19.678], [2.268, 7.262, 15.611], [0.304, 0.731, 19.812], [3.843, 9.012, 15.683], [9.255, 3.254, 17.374], [8.934, 2.432, 19.463], [3.992, 9.814, 17.694], [9.752, 2.078, 15.676]]}, "structure_after_r2SCAN": {"cell_angstrom": [10.5, 10.5, 31.0], "elements": "Si O O O O Si Si O O O Si O Si O O Si Si O Si Si O O O O O O O Si O O Si O O O O O O O Si O Si Si O O Si O Si O O O O Si O O O O Si O O O Si O O Si O O Si O O Si Si Si O Hf Hf O O O O O O O O Hf O Hf O O O O O Hf O Hf O Hf O O O O O Hf Hf O O Hf Hf O O O O O Hf Hf O O O O Hf Hf O O O O Hf Hf O O O O Hf Hf O O Hf Hf O Hf Hf O O O Hf O O O Gd O Gd Gd Gd O La O O O La La O O O O O La O O O La O O O La Gd Gd", "tags": "000001011011011100101010101100101100001101100101011011011110000110100100221222121111112221212121122121112212111222111122122112111222222112212211111111111111111111111111111111", "positions_angstrom": [[2.89, 8.423, 6.019], [7.888, 6.806, 6.367], [8.286, 2.009, 7.346], [9.665, 8.575, 5.871], [4.387, 8.602, 5.444], [7.478, 0.992, 11.016], [6.776, 9.222, 8.9], [4.038, 3.074, 10.226], [9.725, 0.356, 13.492], [8.072, 8.752, 8.037], [8.148, 0.308, 13.866], [10.493, 6.059, 10.731], [1.938, 3.24, 7.086], [7.171, 10.479, 9.805], [6.73, 7.008, 12.575], [9.243, 5.246, 10.067], [1.843, 8.073, 8.56], [3.144, 2.26, 6.606], [10.132, 5.203, 14.264], [1.388, 6.0, 6.561], [6.363, 2.148, 10.766], [4.971, 0.527, 5.854], [8.972, 6.206, 13.598], [1.742, 9.541, 5.662], [9.66, 3.682, 10.07], [8.966, 5.626, 8.555], [7.898, 5.684, 10.807], [7.34, 6.038, 13.824], [0.643, 9.047, 8.019], [0.4, 2.81, 6.782], [10.228, 2.171, 10.227], [2.182, 4.626, 6.323], [3.806, 9.055, 12.099], [6.563, 4.638, 13.813], [7.006, 9.18, 5.609], [5.868, 2.868, 6.298], [1.496, 6.551, 8.092], [10.315, 5.756, 6.263], [2.369, 8.59, 11.659], [6.54, 7.983, 9.991], [8.16, 8.385, 6.442], [0.717, 10.206, 13.636], [0.589, 9.009, 14.73], [10.125, 0.452, 6.391], [8.85, 5.644, 6.932], [1.278, 2.301, 10.804], [0.329, 9.528, 6.481], [2.129, 8.369, 10.076], [4.987, 1.571, 8.358], [7.758, 9.427, 14.586], [0.799, 5.061, 13.126], [9.874, 1.693, 7.363], [1.195, 9.582, 12.216], [9.036, 1.444, 11.055], [2.157, 7.042, 5.584], [10.639, 6.129, 15.537], [6.564, 6.623, 10.924], [2.285, 4.719, 11.064], [7.179, 6.823, 15.248], [5.635, 9.435, 7.774], [4.702, 1.822, 6.765], [6.578, 3.609, 8.66], [3.113, 8.473, 7.636], [1.204, 5.759, 11.743], [1.594, 0.962, 14.126], [1.97, 3.516, 8.671], [2.418, 3.341, 10.196], [10.328, 1.296, 8.848], [8.047, 4.34, 6.468], [5.479, 2.657, 9.501], [7.188, 3.207, 7.19], [5.518, 9.542, 6.16], [4.268, 2.691, 23.527], [0.767, 1.22, 24.92], [0.779, 5.336, 21.153], [7.763, 2.69, 23.532], [6.013, 5.178, 25.297], [6.018, 7.619, 25.348], [6.224, 8.658, 17.904], [6.019, 10.427, 25.293], [10.944, 6.393, 19.219], [7.786, 9.089, 19.896], [9.551, 10.652, 17.061], [4.213, 10.575, 21.166], [4.326, 9.149, 19.696], [2.536, 2.624, 20.179], [0.764, 5.218, 23.34], [0.762, 7.942, 23.535], [0.773, 10.469, 23.336], [9.533, 9.68, 21.702], [2.52, 10.424, 25.291], [5.982, 7.962, 20.054], [4.265, 5.219, 23.342], [4.347, 5.298, 21.163], [0.766, 2.693, 23.534], [7.67, 5.306, 21.218], [11.062, 9.089, 19.613], [4.266, 7.939, 23.537], [9.514, 5.178, 25.296], [6.001, 6.572, 21.529], [7.77, 7.938, 23.529], [0.851, 10.468, 17.954], [9.485, 7.693, 19.701], [2.528, 6.352, 21.064], [2.52, 2.366, 25.344], [4.268, 1.22, 24.918], [2.777, 2.164, 15.248], [9.512, 7.622, 25.355], [5.998, 9.254, 21.707], [7.584, 4.143, 19.572], [1.119, 3.952, 19.546], [4.272, 10.464, 23.337], [7.766, 6.472, 24.924], [9.514, 3.808, 23.822], [6.002, 4.07, 21.707], [9.541, 6.567, 21.36], [1.54, 1.365, 16.827], [5.937, 1.17, 21.076], [7.765, 1.222, 24.923], [9.515, 9.058, 23.82], [4.292, 1.766, 16.423], [2.513, 5.174, 25.296], [9.52, 10.431, 25.288], [6.114, 4.01, 17.044], [7.812, 10.028, 18.022], [2.515, 9.055, 23.82], [2.312, 9.212, 17.529], [2.509, 9.194, 21.655], [4.746, 6.486, 19.348], [6.014, 2.371, 25.35], [6.015, 3.81, 23.822], [6.019, 9.056, 23.821], [2.51, 7.617, 25.35], [7.766, 10.468, 23.339], [0.761, 6.47, 24.925], [7.588, 10.531, 21.289], [2.455, 3.941, 21.748], [2.516, 3.808, 23.82], [4.263, 6.47, 24.927], [9.546, 4.01, 21.61], [9.514, 2.371, 25.349], [7.767, 5.216, 23.341], [0.951, 10.328, 21.269], [3.826, 1.19, 19.383], [4.043, 3.878, 19.723], [4.249, 6.791, 14.185], [1.037, 4.911, 17.376], [2.033, 7.062, 12.221], [6.035, 2.761, 15.335], [2.616, 7.592, 19.202], [9.208, 7.986, 15.508], [2.649, 6.414, 17.322], [4.348, 5.002, 12.838], [2.529, 1.225, 21.615], [9.424, 3.828, 14.511], [5.25, 5.751, 10.828], [5.43, 8.789, 13.73], [6.508, 6.083, 17.514], [7.868, 1.564, 14.804], [8.99, 8.119, 17.668], [7.217, 0.339, 12.489], [1.645, 3.688, 15.613], [6.52, 0.847, 17.399], [5.887, 2.601, 19.068], [4.163, 3.008, 14.038], [8.154, 0.968, 19.551], [7.648, 6.66, 19.56], [2.564, 7.674, 15.488], [0.879, 1.172, 19.646], [4.198, 9.356, 15.463], [9.769, 3.491, 17.334], [9.481, 2.865, 19.448], [4.468, 10.237, 17.471], [10.066, 2.154, 15.683]]}, "run_times": ["melt and quench of 2 cells with the learned potential PET-MAD, 64 runs (174 atoms): 2,532 to 4,941 s each on 4 vCPUs (AMD EPYC, Intel Xeon).", "r²SCAN relaxation in VASP, 127 runs (174 atoms): 2,236 to 8,205 s each on 16 vCPUs (AMD EPYC, Intel Xeon).", "HSE06 single point in VASP, 4 runs (174 atoms): 1,864 to 2,504 s each on 16 vCPUs (AMD EPYC, Intel Xeon)."]}